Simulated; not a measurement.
{"property": "XPS core-level shifts at a defect", "host": "bulk 2H-WSe₂", "formula": "WSe2", "space_group": "P6_3/mmc", "defect": "Re on a site of W next to a vacancy of Se", "symbol": "Re_W–v_Se(-1)", "charge": -1, "series": ["Core-level shifts of Re in bulk 2H-WSe₂", "Core-level shifts of the host's atoms around a guest on a site of W next to a vacancy of Se in bulk 2H-WSe₂"], "method": "Every value is calculated by DFT, and not measured, in the plane-wave PAW program VASP 6.6.1. The cell has 120 sites, on the measured lattice (Schutte et al., Journal of Solid State Chemistry, 1987, doi:10.1016/0022-4596(87)90057-0), with one mean-value k-point, a cutoff of 320 eV and the PAW files Re_pv, Se_GW and W_sv. The start is the lowest state of this charge in an earlier search of many sites, shapes and spins, in r²SCAN and HSE06. Its relaxation is in the meta-GGA r²SCAN, as a closed shell. That state's bonds, charges and core levels are used to choose at most three atoms, within 5.5 Å of the defect. On that structure, r²SCAN, the screened hybrid HSE06 and the GGA PBEsol give each one's binding energy as the difference of two total energies (ΔSCF), without and with a whole core hole. Its electron leaves the cell, the valence electrons relax, and the atoms and the other core electrons are held. The hole has no spin, and there is no spin–orbit coupling. Such an energy holds a constant of the PAW file, so only its shift is given, from a reference in the same supercell. Our own code aligns each cell with the perfect one by its far atoms' core levels, and takes out the potential of a charged defect's images, as Kumagai and Oba's point charges (Phys. Rev. B 89, 195205) in the crystal's calculated static permittivity. Bader charges are from critic2, with the smooth valence density summed in the whole density's basins, so they can differ from all-electron ones. The warm-ups start from neutral atoms' density, which in a charged cell draws a harmless warning from VASP's mixer (BRMIX).", "definitions": "A positive shift is to a higher binding energy. It's that between two peaks of one sample, with one Fermi level, in the limit of few defects. A defect that moves the Fermi level also moves all the peaks together, which isn't counted. A charged defect's own potential is counted, with no screening by free carriers or by a nearby defect of the other sign. The initial-state part is from the Kohn–Sham core level in the ground state, and the screening part is the rest, which is negative where the electrons screen the hole better than at the reference. The final state is the one that an SCF with a closed shell reached, and there are no satellites, widths or intensities. Few atoms lie beside a dilute defect, so a shift doesn't show that its peak could be seen. A small v is a vacancy.", "lab_check": "This method missed its lab check, whose mark was a mean miss of 25%. On 36 shifts of a host's atom with one or two known bonds changed, r²SCAN's mean miss was 0.63 eV, or 56% of the measured shifts' mean size (59% in HSE06 and 52% in PBEsol). Of the 34 that were measured at 0.3 eV or more, it gave 33 the right sign and 1 almost no shift, but it gave the smaller shift of Si–H in silicon the wrong sign. All are lines of O, C, Si, Ge or As, so no metal's line was checked, and none was measured at a lone defect in a bulk crystal. They are of the same bond at a surface, at an interface or in a film, where its strain, screening and charge differ. Our shift was too large in 13 of the 14 where our defect was charged (mostly O–H), and too small in 15 of the 22 where it was neutral. On 6 shifts between two forms of a guest, mostly in heavily doped or implanted samples, r²SCAN's mean miss was 2.55 eV (89%), with every sign right. Most of that miss is from two shifts in SiO₂ between forms of opposite charge, which it made about 2.5 times too large.", "known_error": "In our tests in r²SCAN, a cell about twice as large moved 35 shifts at 16 charged defects by a mean 0.02 eV (1.5% of their mean size) and at most 0.08, and 12 shifts at 6 neutral ones by a mean 0.04 eV (6%) and at most 0.15, at a deep defect in silicon. A cutoff of 600 eV with harder PAW files for the light elements moved 20 shifts by a mean 0.01 eV (0.7%). Like atoms' core levels in the perfect cells differ by up to 0.04 eV, and mostly by under 0.01, so a shift of under 0.1 eV means little. Searching 61 defects again, with three times the random moves, found a lower state at 7 of their 183 stable charges (4%).", "notes": ["Re's PAW file holds its 5s shell frozen. It wasn't tested, but in our tests on gas molecules such files made Hf's, Ta's and Pt's 4f shifts 20, 16 and 3% larger than all-electron ΔSCF's in PySCF."], "lines": [{"line": "Re 4f", "atom": "Re1", "which": "the defect's own Re", "neighbours_in_r²SCAN": "5 Se at 2.47 to 2.50 Å", "Bader_charge_in_r²SCAN_e": 0.41, "against": "the line of Re_W(+1) in the same crystal", "shift_eV": {"r²SCAN": -1.67, "HSE06": -1.74, "PBEsol": -1.6}, "agreement_between_methods": "The three methods agree on the sign. They span 0.14 eV, or 8% of their mean size.", "parts_in_r²SCAN_eV": {"initial_state": -1.66, "screening": -0.01}, "alignment_and_images_included_in_r²SCAN_eV": -0.59, "reference_sites_in_r²SCAN": [{"neighbours": "6 Se at 2.51 Å", "Bader_charge_e": 0.58}]}, {"line": "Se 3d", "atom": "Se4", "which": "the Se whose bonds the defect changes most, or one of several such, which is on or near a site of its own, 2.5 Å from the nearest part of the defect", "neighbours_in_r²SCAN": "1 Re at 2.47 Å and 2 W at 2.49 Å", "Bader_charge_in_r²SCAN_e": -0.5, "against": "the line of Se in the perfect crystal", "shift_eV": {"r²SCAN": -0.44, "HSE06": -0.46, "PBEsol": -0.42}, "agreement_between_methods": "The three methods agree on the sign. They span 0.04 eV, or 9% of their mean size.", "parts_in_r²SCAN_eV": {"initial_state": -0.45, "screening": 0.01}, "alignment_and_images_included_in_r²SCAN_eV": -0.36, "reference_sites_in_r²SCAN": [{"neighbours": "3 W at 2.52 Å", "Bader_charge_e": -0.54}]}, {"line": "W 4f", "atom": "W2", "which": "the W whose bonds the defect changes most, or one of several such, which is on or near a site of its own, 2.4 Å from the nearest part of the defect", "neighbours_in_r²SCAN": "5 Se at 2.49 to 2.59 Å and 1 W at 2.87 Å", "Bader_charge_in_r²SCAN_e": 0.94, "against": "the line of W in the perfect crystal", "shift_eV": {"r²SCAN": -0.72, "HSE06": -0.74, "PBEsol": -0.69}, "agreement_between_methods": "The three methods agree on the sign. They span 0.05 eV, or 7% of their mean size.", "parts_in_r²SCAN_eV": {"initial_state": -0.63, "screening": -0.09}, "alignment_and_images_included_in_r²SCAN_eV": -0.36, "reference_sites_in_r²SCAN": [{"neighbours": "6 Se at 2.52 Å", "Bader_charge_e": 1.08}]}], "structure_in_r²SCAN": {"shape": "One Re lies on a 6-fold site of W, with 5 Se at 2.47 to 2.50 Å. A 3-fold site of Se is empty, 2.64 Å from the Re.", "largest_force_eV_per_Å": 0.02, "triplet_above_the_closed_shell_at_this_structure_and_k_point_eV": 0.45, "nearest_and_most_shifted_atoms": {"columns": "atom, x, y and z (Å from the defect's middle), Bader charge (e), and initial-state shift (eV; Re 4f, Se 3d and W 4f) from its own site in the perfect crystal, or for one of the defect's own atoms from its reference", "rows": ["Re1 -0.829 -0.481 0.910 +0.41 -1.66", "W2 0.951 2.209 0.786 +0.94 -0.63", "W3 2.388 -0.279 0.785 +0.96 -0.63", "Se4 0.774 0.447 2.539 -0.50 -0.45", "Se5 -2.478 0.491 2.471 -0.47 -0.26", "Se6 -0.812 -2.392 2.475 -0.47 -0.26", "Se7 -0.774 -2.245 -0.858 -0.49 -0.26", "Se8 -2.330 0.450 -0.860 -0.50 -0.26", "Se9 -0.721 3.209 -0.877 -0.60 -0.47", "Se10 2.418 -2.229 -0.876 -0.60 -0.47", "Se11 2.469 3.232 -0.930 -0.57 -0.41", "Se12 4.034 0.523 -0.931 -0.57 -0.41", "W13 -2.433 -3.294 0.770 +1.08 -0.31", "W14 -4.070 -0.462 0.766 +1.08 -0.31", "W15 0.811 -3.282 0.767 +1.11 -0.29", "W16 -2.437 2.342 0.765 +1.11 -0.29", "Se17 2.476 -2.305 2.389 -0.56 -0.48", "Se18 -0.761 3.295 2.389 -0.56 -0.48"]}, "references": {"Re_W(+1)": "One Re lies on a 6-fold site of W, with 6 Se at 2.51 Å."}, "primitive_cell_Å": ["3.2820 0.0000 0.0000", "-1.6410 2.8423 0.0000", "0.0000 0.0000 12.9600"], "supercell_matrix": [[0, -4, 0], [1, 0, 1], [-5, -3, 0]], "nearest_image_Å": 13.1}, "run_times": ["r²SCAN relaxation in VASP, with core levels and a triplet's single point, 2 runs (119 to 120 atoms): 576 to 682 s each on 16 vCPUs (AMD EPYC).", "r²SCAN relaxation of the perfect cell in VASP, with core levels (120 atoms): 341 s on 16 vCPUs (AMD EPYC).", "r²SCAN single point in VASP, and its Bader charges in critic2, 3 runs (119 to 120 atoms): 173 to 348 s each on 16 vCPUs (Intel Xeon).", "r²SCAN single points without a core hole and with each, in VASP, from a semilocal warm-up, 4 runs (119 to 120 atoms): 311 to 861 s each on 16 vCPUs (AMD EPYC, Intel Xeon).", "HSE06 single point without a core hole, in VASP, from a semilocal warm-up, 3 runs (119 to 120 atoms): 1,001 to 1,504 s each on 16 vCPUs (AMD EPYC, Intel Xeon).", "HSE06 single point with a core hole, in VASP, from a semilocal warm-up, 6 runs (119 to 120 atoms): 812 to 11,709 s each on 16 vCPUs (AMD EPYC, Intel Xeon).", "PBEsol single points without a core hole and with each, in VASP, from a semilocal warm-up, 4 runs (119 to 120 atoms): 219 to 547 s each on 16 vCPUs (AMD EPYC, Intel Xeon).", "PBEsol single point without a core hole, in VASP, from a semilocal warm-up (120 atoms): 109 s on 16 vCPUs (AMD EPYC)."]}